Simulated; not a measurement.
{"formula": "PbS2", "space_group": "Pnnm", "property": "orbital make-up of the electronic states", "method": {"name": "r²SCAN+rVV10, with Löwdin's projections of the states", "program": "our DFT code", "known_error": "In our tests on 61 crystals, our DFT code and VASP agreed within 0.05 eV on a centre and 1 point on a share nine times in ten, but another choice of orbitals often changes a share by 10 to 60% of itself, and typically moves a centre by 0.1 eV, or by 0.3 for an early metal's d and 0.7 for a metal's p."}, "notes": ["Our DFT code projects the states on free atoms' orbitals, made orthogonal by Löwdin's method, and our own script averages over energy, so counts and shares are approximate.", "A shell's centre is the mean energy of the middle 80% of its filled states, over all its element's atoms, and its marks are the means around their 10% and 90% points. Its count includes its share of the bonds, so a formally empty shell has one too.", "Energies are from the valence-band top, and states are counted down to −17 eV. A shell may have gaps between its marks, so its centre is a mean and needn't be a level. Weight in a distant band can pull a mark far out, and the centre too.", "The shares of the highest filled and the lowest empty state are means over any states that are degenerate with them. Those within 0.3 eV can differ, since a flatter band nearby can outweigh that state.", "The rest of the states lies in shells that aren't named, such as most elements' outer s, or in no orbital, as between the atoms.", "These states are calculated without spin–orbit coupling, which would split Pb 6p.", "The remaining notes are on the crystal's structure and ground state.", "With spin–orbit coupling a gap in r²SCAN+rVV10 is usually too narrow, so it needn't be nearer the real one than the gap without."], "caution": "The crystal's structure or ground state is in some doubt; see the notes after the results.", "values": {"filled_shells": {"Pb 6s": {"electrons_per_atom": 1.9, "centre_eV": -7.83, "lower_mark_eV": -10.2, "upper_mark_eV": -2.5}, "Pb 6p": {"electrons_per_atom": 1.5, "centre_eV": null, "lower_mark_eV": null, "upper_mark_eV": -1.5}, "S 3p": {"electrons_per_atom": 4.4, "centre_eV": -3.83, "lower_mark_eV": -7.7, "upper_mark_eV": -1.2}}, "shares_within_0.3_eV_of_the_valence_band_top_percent": {"S 3p": 77, "Pb 6s": 15, "Pb 6p": 4, "the rest": 4}, "shares_within_0.3_eV_of_the_conduction_band_bottom_percent": {"Pb 6p": 48, "S 3p": 33, "Pb 6s": 2, "the rest": 16}, "shares_of_the_highest_filled_state_percent": {"S 3p": 75, "Pb 6s": 17, "the rest": 8}, "shares_of_the_lowest_empty_state_percent": {"Pb 6p": 46, "S 3p": 35, "Pb 6s": 3, "the rest": 16}}, "structure": {"cell": {"a": 5.369, "b": 7.07, "c": 4.348}, "sites": [["Pb", "2a", 0, 0, 0], ["S", "4g", 0.1446, 0.4023, 0]], "relaxed_in": "r²SCAN+rVV10", "starting_structure": "a calculated one from the Open Quantum Materials Database"}, "ground_state": {"method": "r²SCAN+rVV10", "program": "our DFT code", "energy_above_hull_meV_per_atom": 109, "magnetic_order": "none"}, "notes_on_the_results": {"notes": ["Part of Pb 6p lies far down, among the s bands, which pull its lower mark down to −13.1 eV, and can pull its centre too, which comes out at −4.65 eV, so neither is given as a value.", "The remaining notes are on the crystal's structure and ground state.", "Another structure of this formula, one from the Materials Project in space group I4/mcm, lies 82 meV per atom below the crystal.", "Spin–orbit coupling narrows the gap in r²SCAN+rVV10 little, if at all. In our tests on such compounds of Pb, Bi or Po, that gap was typically 20 to 30% narrower than HSE06's, which may itself be too wide."]}, "run_times": {"this_property": ["Our DFT code, r²SCAN+rVV10 single point with density of states (6 atoms, 168 k-points, 1,144-point k-mesh for the density of states): 10 s on 16 vCPUs (AMD EPYC)."]}}